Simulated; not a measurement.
{"formula": "La2Ni2Ru", "space_group": "C2/c", "property": "orbital make-up of the electronic states", "method": {"name": "r²SCAN, with Löwdin's projections of the states", "program": "our DFT code", "known_error": "In our tests on 61 crystals, our DFT code and VASP agreed within 0.05 eV on a centre and 1 point on a share nine times in ten, but another choice of orbitals often changes a share by 10 to 60% of itself, and typically moves a centre by 0.1 eV, or by 0.3 for an early metal's d and 0.7 for a metal's p."}, "notes": ["Our DFT code projects the states on free atoms' orbitals, made orthogonal by Löwdin's method, and our own script averages over energy, so counts and shares are approximate.", "A shell's centre is the mean energy of the middle 80% of its filled states, over all its element's atoms, and its marks are the means around their 10% and 90% points. Its count includes its share of the bonds, so a formally empty shell has one too.", "Energies are from the Fermi level, and states are counted down to −12 eV, or −17 for La 5d. A shell may have gaps between its marks, so its centre is a mean and needn't be a level. Weight in a distant band can pull a mark far out, and the centre too.", "Densities of states are of both spins, and are converged to about 5%, except beside narrow peaks and in dips. Those at the Fermi level are averaged over about 0.1 eV, so beside a steep edge they take in its tail.", "The rest of the states lies in shells that aren't named, such as most elements' outer s, or in no orbital, as between the atoms. Most metals' empty p shells aren't projected on, so their neighbours' counts and shares take in part of that weight.", "The d shell of La is wide enough to take in part of the neighbours' states, so its weight in the filled states and at the Fermi level can be too high.", "The f shell of La is empty in the free atom, so its count is mixed in from other states, and its weight in the filled states and at the Fermi level depends much on the projection."], "structure": {"cell": {"a": 8.435, "b": 5.736, "c": 8.448, "beta": 103.48}, "sites": [["La", "8f", 0.1589, 0.1165, 0.1566], ["Ni", "8f", 0.1179, 0.3749, 0.4986], ["Ru", "4e", 0, 0.6195, 0.25]], "relaxed_in": "r²SCAN", "starting_structure": "a calculated one from the Alexandria database"}, "values": {"filled_shells": {"La 5d": {"electrons_per_atom": 2.4, "centre_eV": -2.2, "lower_mark_eV": -4.0, "upper_mark_eV": -0.5}, "La 4f": {"electrons_per_atom": 0.2, "centre_eV": -1.59, "lower_mark_eV": -3.1, "upper_mark_eV": -0.4}, "Ni 3d": {"electrons_per_atom": 8.8, "centre_eV": -1.84, "lower_mark_eV": -3.0, "upper_mark_eV": -0.8}, "Ru 4d": {"electrons_per_atom": 7.4, "centre_eV": -2.04, "lower_mark_eV": -3.5, "upper_mark_eV": -0.5}}, "states_at_the_fermi_level_per_eV_per_atom": 0.89, "mean_states_per_eV_per_atom_in_ranges_from_the_fermi_level": {"−1.5 to 0 eV": 1.51, "−0.3 to 0 eV": 1.03, "0 to 0.3 eV": 0.78, "0 to 1.5 eV": 0.8}, "shares_at_the_fermi_level_percent": {"Ni 3d": 35, "Ru 4d": 28, "La 5d": 21, "La 4f": 3, "the rest": 12}, "states_at_the_fermi_level_per_eV_per_atom_of_its_element": {"La 5d": 0.47, "La 4f": 0.068, "Ni 3d": 0.79, "Ru 4d": 1.26}}, "ground_state": {"method": "r²SCAN", "program": "our DFT code", "energy_above_hull_meV_per_atom": 45, "magnetic_order": "none"}, "notes_on_the_results": {"notes": ["Within 1.5 eV of the Fermi level the density of states, per eV and atom and averaged over about 0.1 eV, is highest (2.33) at −0.95 eV. Within 1.5 eV of the Fermi level it is lowest (0.62) at +0.65 eV."]}, "run_times": {"this_property": ["Our DFT code, r²SCAN single point with density of states (10 atoms, 320 k-points, 1,568-point k-mesh for the density of states): 62 s on 16 vCPUs (Intel Xeon)."]}}